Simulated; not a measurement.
{"formula": "MgMoO4", "space_group": "C2/m", "property": "dielectric response", "method": {"name": "r²SCAN perturbation theory, at 0 K", "program": "dft", "known_error": "In our tests against measurements, in r²SCAN, electronic permittivities under 5, in transition metals' compounds, were typically 10% off (4 crystals), and static ones under 20 were 4% off (85, mostly measured at room temperature)."}, "notes": ["The indices and the reflectance, at normal incidence, hold well below the gap and above the vibrations, and the polarisability is by Clausius and Mossotti's relation. A single permittivity is a mean over directions, and the single index and the reflectance follow from the mean electronic permittivity. The principal indices are listed lowest first, and the birefringence is their spread.", "Tensors have x along a and y in the plane of a and b, and a Born tensor is that of the atom at its site's listed position, with a row for each direction of the field. An element's sites are numbered in the structure's order.", "The listed frequencies are harmonic, at Γ and transverse, with each degenerate set given once. Stability away from Γ wasn't calculated.", "The remaining notes are on the crystal's structure and ground state.", "In a wide-gap oxide of Ti, V, Nb, Ta, Mo or W, the gap in r²SCAN is typically 0 to 15% below the measured edge of absorption, by our tests."], "values": {"static_permittivity": 7.08, "electronic_permittivity": 3.17, "ionic_permittivity": 3.92, "refractive_index": 1.78, "principal_refractive_indices": [1.764, 1.781, 1.793], "birefringence": 0.029, "reflectance_below_the_gap": 0.079, "electronic_polarisability_Å3_per_formula_unit": 8.04, "static_permittivity_tensor": [[7.21, 0, -0.19], [0, 7.11, 0], [-0.19, 0, 6.92]], "electronic_permittivity_tensor": [[3.19, 0, -0.02], [0, 3.11, 0], [-0.02, 0, 3.2]], "born_charges_e": [{"site": "Mg1", "mean": 2.72, "tensor": [[2.73, 0, -0.25], [0, 2.69, 0], [-0.08, 0, 2.73]]}, {"site": "Mg2", "mean": 2.71, "tensor": [[2.91, 0, -0.15], [0, 2.65, 0], [-0.26, 0, 2.56]]}, {"site": "Mo1", "mean": 3.81, "tensor": [[4.01, 0, -0.13], [0, 3.62, 0], [0.24, 0, 3.8]]}, {"site": "Mo2", "mean": 3.81, "tensor": [[3.56, 0, 0.22], [0, 3.72, 0], [0.01, 0, 4.14]]}, {"site": "O1", "mean": -2.03, "tensor": [[-2.74, 0, 0.87], [0, -1.39, 0], [0.98, 0, -1.97]]}, {"site": "O2", "mean": -1.62, "tensor": [[-0.94, 0, -0.37], [0, -0.95, 0], [-0.33, 0, -2.98]]}, {"site": "O3", "mean": -1.82, "tensor": [[-1.64, 0.59, 0.75], [0.52, -1.57, -0.61], [0.51, -0.58, -2.24]]}, {"site": "O4", "mean": -1.44, "tensor": [[-1.32, -0.95, -0.28], [-0.75, -2.12, -0.47], [-0.27, -0.46, -0.89]]}, {"site": "O5", "mean": -1.43, "tensor": [[-1.8, -0.82, -0.57], [-0.87, -1.48, -0.47], [-0.51, -0.35, -1.02]]}], "infrared_active_frequencies_cm-1": [84, 90, 127, 143, 191, 201, 215, 223, 232, 277, 278, 293, 304, 305, 312, 325, 330, 340, 350, 356, 368, 374, 381, 409, 424, 729, 818, 833, 889, 945, 950, 964, 985], "permittivity_that_each_adds": [0.03, 0.0, 0.05, 0.02, 0.09, 0.07, 0.27, 0.14, 0.05, 0.09, 0.0, 0.17, 0.04, 0.31, 0.22, 0.04, 0.17, 0.43, 0.29, 0.01, 0.05, 0.08, 0.02, 0.26, 0.32, 0.26, 0.06, 0.04, 0.09, 0.1, 0.04, 0.07, 0.02], "other_optical_frequencies_cm-1": [41, 69, 91, 92, 108, 124, 128, 159, 164, 184, 207, 210, 279, 282, 302, 314, 314, 328, 339, 342, 348, 358, 359, 376, 377, 392, 409, 431, 766, 781, 861, 882, 913, 921, 974, 990], "highest_polar_longitudinal_frequency_cm-1": 1025}, "measured": ["Measured: refractive index 1.84 (powder, at 589 nm, greatest principal value, grain immersion in white light).", "Measured: static permittivity 7 (polycrystal, microwave measurement).", "Measured: static permittivity 7.07 (ceramic, at microwave frequency)."], "structure": {"cell": {"a": 10.289, "b": 9.277, "c": 7.041, "beta": 107.12}, "sites": [["Mg", "4g", 0, 0.1792, 0], ["Mg", "4i", 0.2009, 0, 0.3578], ["Mo", "4h", 0, 0.2497, 0.5], ["Mo", "4i", 0.2698, 0, 0.905], ["O", "4i", 0.1407, 0, 0.0392], ["O", "4i", 0.1996, 0, 0.6453], ["O", "8j", 0.0417, 0.1527, 0.3037], ["O", "8j", 0.1343, 0.3441, 0.0282], ["O", "8j", 0.1419, 0.3555, 0.6084]], "relaxed_in": "r²SCAN", "starting_structure": "a measured one from the Crystallography Open Database"}, "ground_state": {"method": "r²SCAN", "program": "dft", "energy_above_hull_meV_per_atom": 0, "magnetic_order": "none"}, "notes_on_the_results": {"notes": ["Of the 3.92 that the ions add to the mean permittivity, 0.43 comes from the vibration at 340 cm⁻¹ (kinetic energy 77% Mg and 16% O), 0.32 from that at 424 cm⁻¹ (81% O and 15% Mg) and 0.31 from that at 305 cm⁻¹ (56% O and 38% Mg). The lowest vibration that adds 0.1 or more is at 215 cm⁻¹ (68% O and 27% Mg), and adds 0.27. The polar vibrations' mean frequency, weighted by what each adds and taken over inverse squares, is 319 cm⁻¹. That leaves out those under 143 cm⁻¹, which together add only 0.09.", "The lowest optical vibration's kinetic energy is 72% O, 17% Mo and 10% Mg, and the highest one's 97% O.", "The structure's symmetry forbids piezoelectricity."]}, "run_times": {"this_property": ["r²SCAN DFPT Γ-point phonons, permittivity and Born charges with their ground state (24 atoms, 36 k-points): 16 min on 16 vCPUs (Intel Xeon)."]}}